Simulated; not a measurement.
{"formula": "Y2HfCo9", "space_group": "R-3m", "property": "plasma frequency and Fermi velocity", "method": {"name": "r²SCAN", "program": "The DFT code and BoltzTraP2 26.3.1", "known_error": "In our tests on 28 metals, its plasma frequencies missed the measured ones by 13% in the median and were mostly too high, most of all in the magnets Fe and FeSn, at 1.7 and 2.6 times the measured."}, "notes": ["BoltzTraP2 interpolated the bands from 968 irreducible k-points. The sums over the Fermi surface are at 300 K, without spin–orbit coupling. The plasma frequency is Drude's, unscreened. All electrons are taken to have one mean free path λ, which isn't calculated. Correlations that make electrons heavier are left out.", "These are the figures of the magnetic order that is given, and can change much with that order.", "The remaining notes are on the crystal's structure and ground state.", "r²SCAN puts the magnetic metals Cr, Fe and Co too low in energy beside many of their compounds, so one that has been made can seem unstable, most of all where that element is among its competing phases.", "r²SCAN can give a metal moments that are too large, or that the real one lacks, and can choose the wrong order."], "structure": {"cell": {"a": 4.899, "c": 24.362}, "sites": [["Y", "6c", 0, 0, 0.1407], ["Hf", "3a", 0, 0, 0], ["Co", "3b", 0, 0, 0.5], ["Co", "6c", 0, 0, 0.3294], ["Co", "18h", 0.1711, 0.8289, 0.2537]], "relaxed_in": "r²SCAN", "starting_structure": "a calculated one from the Alexandria database"}, "values": {"plasma_frequency_eV": 3.07, "rms_fermi_velocity_1e5_m_per_s": 2.1, "resistivity_times_mean_free_path_1e-16_ohm_m2": 14.8, "lowest_plasma_frequency_eV": 2.72, "highest_plasma_frequency_eV": 3.67, "resistivity_times_mean_free_path_along_best_axis_1e-16_ohm_m2": 12.4, "resistivity_times_mean_free_path_along_worst_axis_1e-16_ohm_m2": 16.4, "spin_polarisation_of_current_percent": 56}, "ground_state": {"method": "r²SCAN", "program": "dft", "energy_above_hull_meV_per_atom": 99, "magnetic_order": "ferromagnetic"}, "notes_on_the_results": {"notes": ["The plasma frequency is 2.72 eV in the ab plane and 3.67 along c, with a root mean square of 3.07.", "The resistivity times λ is 16.4 × 10⁻¹⁶ Ω m² in the ab plane and 12.4 along c, with a harmonic mean of 14.8.", "The mean plasma frequency is 2.71 eV for the majority spin and 1.43 eV for the minority spin, which add in squares. In these sums the two spins have 0.20 and 0.95 states per eV and atom, with root-mean-square velocities of 4.40 and 1.08 × 10⁵ m/s. With one relaxation time, the current's spin polarisation is 56%, in favour of the majority spin."]}, "run_times": {"this_property": ["r²SCAN single point with band energies, 10 runs (12 atoms, 500 k-points, spin-polarised): from 20 s (bands at 198 k-points) to 47 s (bands at 320 k-points) on 16 vCPUs, summing to 5.5 min.", "BoltzTraP2, band interpolation and Boltzmann transport, 4 runs (12 atoms, 22 bands): from 7 s (58 irreducible k-points) to 15 s (968 irreducible k-points) on 4 vCPUs (AMD EPYC), summing to 42 s.", "Together these used 91 vCPU-minutes."]}}